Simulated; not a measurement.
{"material": "ZnS with Cd on 50% of the cation sites, stress-free", "wanted": "its permittivity, stiffness and piezoelectric constants", "series": ["ZnS with 24 X on cation sites, in a cell of 48 formula units, stress-free: the element X changes", "ZnS with n Cd on cation sites, in a cell of 48 formula units, stress-free: the number n changes"], "method": "Plane-wave PAW DFT in our DFT code, at 0 K, in a neutral periodic cell of 48 formula units, Zn24Cd24S48, with a smooth cutoff centred at 570 eV (510 in HSE06). Structures were searched with the learned potential PET-MAD, and relaxed on the forces of r²SCAN+rVV10. The cations are in one fixed quasi-random arrangement. The cell's a and c are relaxed, and it keeps its hexagonal shape. Values in r²SCAN, PBEsol, LDA and HSE06 are each relaxed again in that functional, on its own lattice. Gaps are between the last filled and the first empty level on four k-points that include Γ, after a search for lower electronic states. Optical permittivities and Born charges are by perturbation theory, on k-points that our DFT code refines. The ions' harmonic response, the stiffness and the Berry phases are by finite differences on a shifted 2×2×2 k-mesh, and in HSE06 on those four points.", "definitions": "Permittivities are relative and at fixed strain, stiffnesses are at fixed field, and piezoelectric constants are the proper ones. All are those of one domain, with no part from moving walls, hopping defects or a change of phase. Axis 3 is c, from a cation to the anion that it bonds along c, and the tensors are averaged about it. d33f = e33/C33 and e31f = e31 − e33·C13/C33 are a clamped film's, kt² = e33²/(e33² + ε₀·ε33·C33), and the sound speed is the longitudinal one at open circuit. The effective polar frequency is that at which one vibration with all the Born charges' strength would give the ions' part of the permittivity. The shifts are means along axis 3, for a field or a strain along it, and linearity is tested only there. Coordinations are Hoppe's effective ones.", "known_errors": ["Mean errors of r²SCAN+rVV10 against measurements at room temperature, with marks that were set beforehand: undoped wurtzites' stiffness, 5% on 15 values (mark 10%); undoped wurtzites' piezoelectric constants, 17% on 6 values (mark 20%); undoped wurtzites' static permittivity, 8% on 5 values (mark 15%); d33 in wurtzite alloys other than AlScN, 57% on 4 values (mark 30%), which misses; their gain in d33, 37% on 6 changes with doping (mark 50%); wurtzites' optical permittivity, 12% on 11 values (mark 10%) and 37% on 5 changes with doping (mark 50%), which misses.", "Most alloys' measured values are films' or resonators', and laboratories differ by up to about half, so that error may not all be the method's. Strained films, GaN's piezoelectric constants and hosts other than AlN, GaN and ZnO weren't checked against measurements.", "Against denser k-meshes, in three alloys, the semilocal permittivities, stiffnesses and e33 moved by 0.2% at most, and the shears' e by under 2%.", "In 8 polar cells VASP, along our DFT code's patterns of shifts, differed on average by 12.6% in the ions' part of ε33, 1.2% in e33 and 0.3% in C33.", "In 12 nitride alloys, the standard deviation between two or three quasi-random arrangements was 0 to 8% in e33, 1 to 12% in d33f and 0 to 5% in ε33."], "doubts": ["Some of these results are doubtful; see the notes after them."], "phases": {"wurtzite": {"static_permittivity_33": {"r²SCAN+rVV10": 9.09, "r²SCAN": 9.23, "PBEsol": 9.78, "LDA": 9.57, "HSE06": 9.01}, "static_permittivity_11": {"r²SCAN+rVV10": 8.58, "r²SCAN": 8.69, "PBEsol": 9.21, "LDA": 9.04, "HSE06": 8.47}, "optical_permittivity_33": {"r²SCAN+rVV10": 5.56, "r²SCAN": 5.5, "PBEsol": 6.26, "LDA": 6.39, "HSE06": 5.19}, "optical_permittivity_11": {"r²SCAN+rVV10": 5.46, "r²SCAN": 5.4, "PBEsol": 6.14, "LDA": 6.27, "HSE06": 5.11}, "e33_C_per_m2": {"r²SCAN+rVV10": 0.39, "r²SCAN": 0.33, "PBEsol": 0.32, "LDA": 0.34, "HSE06": 0.29}, "e31_C_per_m2": {"r²SCAN+rVV10": -0.23, "r²SCAN": -0.2, "PBEsol": -0.2, "LDA": -0.22, "HSE06": -0.17}, "e15_C_per_m2": {"r²SCAN+rVV10": -0.19, "r²SCAN": -0.16, "PBEsol": -0.15, "LDA": -0.16, "HSE06": -0.14}, "d33_pm_per_V": {"r²SCAN+rVV10": 5.9, "r²SCAN": 5.1, "PBEsol": 4.9, "LDA": 4.9, "HSE06": 4.4}, "d31_pm_per_V": {"r²SCAN+rVV10": -3.2, "r²SCAN": -2.8, "PBEsol": -2.7, "LDA": -2.7, "HSE06": -2.4}, "d15_pm_per_V": {"r²SCAN+rVV10": -9.4, "r²SCAN": -7.8, "PBEsol": -7.1, "LDA": -7.3, "HSE06": -6.3}, "d33f_pm_per_V": {"r²SCAN+rVV10": 3.26, "r²SCAN": 2.87, "PBEsol": 2.72, "LDA": 2.68, "HSE06": 2.57}, "e31f_C_per_m2": {"r²SCAN+rVV10": -0.39, "r²SCAN": -0.33, "PBEsol": -0.33, "LDA": -0.36, "HSE06": -0.29}, "thickness_coupling_kt2_percent": {"r²SCAN+rVV10": 1.5, "r²SCAN": 1.2, "PBEsol": 1.0, "LDA": 1.1, "HSE06": 0.9}, "C33_GPa": {"r²SCAN+rVV10": 119, "r²SCAN": 116, "PBEsol": 117, "LDA": 128, "HSE06": 113}, "C11_GPa": {"r²SCAN+rVV10": 103, "r²SCAN": 101, "PBEsol": 102, "LDA": 110, "HSE06": 100}, "C12_GPa": {"r²SCAN+rVV10": 58, "r²SCAN": 55, "PBEsol": 55, "LDA": 61, "HSE06": 52}, "C13_GPa": {"r²SCAN+rVV10": 49, "r²SCAN": 45, "PBEsol": 46, "LDA": 51, "HSE06": 43}, "C44_GPa": {"r²SCAN+rVV10": 20, "r²SCAN": 21, "PBEsol": 20, "LDA": 22, "HSE06": 21}, "sound_speed_along_c_km_per_s": {"r²SCAN+rVV10": 5.14, "r²SCAN": 5.11, "PBEsol": 5.06, "LDA": 5.22, "HSE06": 5.08}, "gap_eV": {"r²SCAN+rVV10": 2.03, "r²SCAN": 2.04, "PBEsol": 1.48, "LDA": 1.45, "HSE06": 2.62}, "lattice_constants_A": {"r²SCAN+rVV10": [3.963, 6.476], "r²SCAN": [3.982, 6.502], "PBEsol": [3.95, 6.454], "LDA": [3.903, 6.387], "HSE06": [4.0, 6.521]}, "what_explains_them_in_r²SCAN+rVV10": {"c_over_a": 1.634, "mean_u": 0.3754, "least_and_most_buckling_of_a_column_A": [0.71, 0.92], "volume_per_cation_site_A3": 44.04, "density_g_per_cm3": 4.561, "by_element": {"Zn": {"coordination": 4.0, "bond_A": 2.344, "bader_charge_e": 0.98, "born_charge_11_33_e": [1.99, 2.08], "shift_against_S_pm_per_MV_per_cm": 0.34, "shift_against_S_pm_per_percent_of_strain": 0.87}, "Cd": {"coordination": 4.0, "bond_A": 2.519, "bader_charge_e": 0.93, "born_charge_11_33_e": [2.09, 2.18], "shift_against_S_pm_per_MV_per_cm": 0.46, "shift_against_S_pm_per_percent_of_strain": 1.86}, "S": {"coordination": 3.9, "bond_A": 2.415, "bader_charge_e": -0.96, "born_charge_11_33_e": [-2.04, -2.13]}}, "effective_polar_frequency_11_33_per_cm": [253, 249], "ions'_part_of_the_permittivity_33": {"linear": 3.53, "between fields of ±1 MV/cm": 3.53}, "with_the_ions_clamped": {"e33_C_per_m2": -0.69, "C33_GPa": 158}, "ions'_part_of_e33_C_per_m2": {"linear": 1.07, "between strains of ±0.5%": 1.07}}, "second_code": {"method": "VASP 6.6.1, in r²SCAN+rVV10 at 600 eV on a shifted 2×2×2 k-mesh, from its own forces, stresses and Berry phases at our DFT code's structure, with the ions free only along our DFT code's patterns of shifts", "ions'_part_of_the_permittivity_33": {"our DFT code": 3.53, "VASP": 3.55}, "e33_C_per_m2": {"our DFT code": 0.39, "VASP": 0.38}, "C33_GPa": {"our DFT code": 119, "VASP": 119}}}}, "changes": {"from": "ZnS, stress-free", "the wurtzite phase's static permittivity along c": {"r²SCAN+rVV10": 0.46, "r²SCAN": 0.47, "PBEsol": 0.58, "LDA": 0.58, "HSE06": 0.4, "methods_agree_on_the_sign": "yes"}, "the wurtzite phase's e33, in C/m²": {"r²SCAN+rVV10": 0.18, "r²SCAN": 0.17, "PBEsol": 0.15, "LDA": 0.15, "HSE06": 0.13, "methods_agree_on_the_sign": "yes"}, "the wurtzite phase's d33 with its plane clamped, in pm/V": {"r²SCAN+rVV10": 1.91, "r²SCAN": 1.81, "PBEsol": 1.59, "LDA": 1.51, "HSE06": 1.49, "methods_agree_on_the_sign": "yes"}, "the wurtzite phase's thickness coupling kt², in %": {"r²SCAN+rVV10": 1.1, "r²SCAN": 1.0, "PBEsol": 0.8, "LDA": 0.8, "HSE06": 0.7, "methods_agree_on_the_sign": "yes"}, "the wurtzite phase's C33, in GPa": {"r²SCAN+rVV10": -36, "r²SCAN": -36, "PBEsol": -33, "LDA": -36, "HSE06": -30, "methods_agree_on_the_sign": "yes"}}, "r²SCAN+rVV10_structure_of_the_wurtzite_phase": {"cell_A": [[11.89, 0.0, 0.0], [0.0, 13.729, 0.0], [0.0, 0.0, 12.951]], "fractional_positions": {"Zn": "0.9944 0.0086 0.0007; 0.1612 0.2448 0.9956; 0.9920 0.0062 0.5002; 0.1580 0.2507 0.5031; 0.9949 0.1722 0.7500; 0.1577 0.4115 0.7474; 0.9958 0.6663 0.2586; 0.9922 0.4960 0.5066; 0.9942 0.6585 0.7428; 0.3343 0.1730 0.2550; 0.5056 0.4137 0.2530; 0.5072 0.2509 0.4954; 0.5064 0.9229 0.2555; 0.5076 0.9184 0.7474; 0.8341 0.2498 0.9872; 0.6736 0.0024 0.5001; 0.8341 0.2498 0.5084; 0.6710 0.1661 0.7425; 0.8315 0.4158 0.7464; 0.6692 0.4964 0.9961; 0.8344 0.9145 0.2587; 0.6742 0.4969 0.5025; 0.8345 0.7470 0.4996; 0.6753 0.6633 0.7483", "Cd": "0.9974 0.1680 0.2501; 0.1624 0.4112 0.2515; 0.9940 0.4935 0.9949; 0.1565 0.7530 0.0032; 0.1642 0.9232 0.2480; 0.1564 0.7520 0.4982; 0.1601 0.9196 0.7533; 0.3375 0.0046 0.0069; 0.5048 0.2512 0.0030; 0.3359 0.0099 0.4952; 0.3325 0.1667 0.7435; 0.5050 0.4146 0.7444; 0.3285 0.4925 0.0026; 0.5075 0.7490 0.9957; 0.3356 0.6673 0.2517; 0.3340 0.4900 0.4968; 0.5101 0.7543 0.5058; 0.3332 0.6659 0.7486; 0.6732 0.0024 0.0015; 0.6718 0.1656 0.2540; 0.8290 0.4189 0.2530; 0.8372 0.7491 0.0038; 0.6658 0.6670 0.2511; 0.8339 0.9151 0.7421", "S": "0.9846 0.9973 0.1812; 0.1748 0.2415 0.1772; 0.9949 0.1691 0.4451; 0.1496 0.4112 0.4456; 0.9977 0.0156 0.6799; 0.1542 0.2518 0.6837; 0.9976 0.1679 0.9333; 0.1623 0.4022 0.9289; 0.9982 0.5105 0.1885; 0.1545 0.7461 0.1979; 0.9874 0.6557 0.4383; 0.1537 0.9281 0.4430; 0.9962 0.4951 0.6884; 0.1521 0.7454 0.6923; 0.9983 0.6614 0.9215; 0.1562 0.9283 0.9480; 0.3467 0.0093 0.2025; 0.4953 0.2527 0.1975; 0.3310 0.1869 0.4370; 0.5171 0.4128 0.4353; 0.3429 0.9904 0.6891; 0.5113 0.2435 0.6758; 0.3262 0.1746 0.9373; 0.5089 0.4219 0.9371; 0.3433 0.4919 0.1976; 0.5004 0.7656 0.1906; 0.3355 0.6677 0.4463; 0.5137 0.9256 0.4345; 0.3207 0.4900 0.6918; 0.5151 0.7529 0.7004; 0.3295 0.6663 0.9434; 0.5033 0.9202 0.9268; 0.6723 0.9908 0.1956; 0.8326 0.2533 0.1683; 0.6734 0.1668 0.4485; 0.8332 0.4110 0.4480; 0.6611 0.0050 0.6812; 0.8326 0.2522 0.6892; 0.6753 0.1704 0.9240; 0.8214 0.4096 0.9276; 0.6559 0.4972 0.1772; 0.8427 0.7546 0.1979; 0.6779 0.6582 0.4447; 0.8346 0.9144 0.4422; 0.6775 0.5042 0.6824; 0.8351 0.7404 0.6809; 0.6738 0.6545 0.9298; 0.8457 0.9197 0.9355"}}, "notes_on_the_results": {"doubts": ["The wurtzite phase's softest strain has a modulus of 20 GPa in r²SCAN+rVV10, 21 GPa in r²SCAN, 20 GPa in PBEsol, 22 GPa in LDA and 21 GPa in HSE06, so the constants d that involve it are uncertain."]}, "run_times": ["one phase's search with PET-MAD, and its r²SCAN+rVV10 relaxations in our DFT code, 2 runs (96 atoms): 268 to 287 s each on 8 vCPUs (Intel Xeon).", "r²SCAN+rVV10 relaxations and responses to fields and strains, for 1 phase, in our DFT code (96 atoms): 7,995 s on 16 vCPUs (Intel Xeon).", "the phases relaxed again in r²SCAN, in our DFT code, with steps from PET-MAD (96 atoms): 171 s on 8 vCPUs (Intel Xeon).", "r²SCAN relaxations and responses to fields and strains, for 1 phase, in our DFT code (96 atoms): 7,956 s on 16 vCPUs (AMD EPYC).", "the phases relaxed again in PBEsol, in our DFT code, with steps from PET-MAD (96 atoms): 148 s on 8 vCPUs (Intel Xeon).", "PBEsol relaxations and responses to fields and strains, for 1 phase, in our DFT code (96 atoms): 12,343 s on 16 vCPUs (Intel Xeon).", "the phases relaxed again in LDA, in our DFT code, with steps from PET-MAD (96 atoms): 69 s on 8 vCPUs (AMD EPYC).", "LDA relaxations and responses to fields and strains, for 1 phase, in our DFT code (96 atoms): 4,636 s on 16 vCPUs (Intel Xeon).", "HSE06 relaxations and responses to fields and strains, for 1 phase, in our DFT code (96 atoms): 405 s on one H100."]}